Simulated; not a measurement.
{"formula": "Li2TlAlO4", "space_group": "I-42m", "property": "spin–orbit splittings at the band edges", "method": {"name": "r²SCAN with spin–orbit coupling", "program": "dft", "known_error": "In our tests on 11 semiconductors with no atom heavier than tellurium, r²SCAN's split-off energies were typically 5% under the measured ones (in Carrier and Wei, arXiv:cond-mat/0403409), while its gaps are usually too narrow, and its spin splittings have had only one test against measurement (Sakano et al., arXiv:1205.3005)."}, "notes": ["The bands, and so the gap, were made self-consistent with spin–orbit coupling, with no atom moved.", "Coordinates of k are in the reciprocal axes of the conventional cell.", "The remaining notes are on the crystal's structure and ground state.", "The gap in r²SCAN is typically 20 to 30% too narrow, by our tests."], "structure": {"cell": {"a": 4.655, "c": 8.484}, "sites": [["Li", "4d", 0, 0.5, 0.25], ["Tl", "2a", 0, 0, 0], ["Al", "2b", 0, 0, 0.5], ["O", "8i", 0.2148, 0.2148, 0.3743]], "relaxed_in": "r²SCAN", "starting_structure": "a calculated one from the Alexandria database"}, "values": {"r²SCAN_gap_without_the_coupling_eV": 1.97, "r²SCAN_gap_with_the_coupling_eV": 1.97, "valence_top_at": "near k = (0.58, 0, 0)", "conduction_bottom_at": "Γ", "valence_spin_splitting_meV": 21, "conduction_spin_splitting_meV": 0, "conduction_spin_splitting_coefficient_α_eV_Å": "under 0.05"}, "ground_state": {"method": "r²SCAN", "program": "dft", "energy_above_hull_meV_per_atom": 37, "magnetic_order": "none"}, "notes_on_the_results": {"notes": ["Without the coupling, neither edge is a threefold level that lies clear of the other bands, so no split-off energy is given.", "Spins at the valence edge: the band's two branches lie 21 meV apart. The edge is a valley away from the k-points at which time reversal makes them meet, so it has no linear coefficient.", "Spins at the conduction edge: the band's two branches lie within 1 meV of each other. Near Γ they have no splitting that is linear in k, or one with a coefficient under 0.05 eV Å. The fit gives about 0.022, which is too small to be resolved here."]}, "run_times": {"this_property": ["r²SCAN+SOC single point with band energies (8 atoms, 5×5×5 k-mesh, with a search for the band edges over many further k-points): 12 s on 16 vCPUs (Intel Xeon)."]}}